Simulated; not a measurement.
{"formula": "La8As4PSe3", "space_group": "R-3m", "property": "optical response and colour of a metal", "method": {"name": "r²SCAN+rVV10", "program": "dft", "known_error": "In our tests on 21 metals, its reflectance near 633 nm missed the measured one by 4 percentage points in the median, but by 19 to 28 in copper, TiN and AuAl₂, and in an earlier test by 38 in VN."}, "notes": ["The spectrum is that of independent particles, without local fields or spin–orbit coupling. The free electrons' damping isn't calculated, but taken as 0.1 eV. The transitions between bands are smeared by 0.1 eV, and their lifetimes, which would smooth peaks and dips, are left out.", "A reflectance is a flat surface's at normal incidence, and the colour is that of its mirror reflection in daylight. They and ε are means over polarisations. The film is free-standing and has that mean ε, and the sunlight is AM1.5G. The sphere is far smaller than the wavelength, and a value for a range is a mean over photon energy.", "r²SCAN+rVV10 misplaces the f levels of La, so the transitions from or to them are unreliable.", "The lowest plasmon is taken as the first energy at which ε₁ rises through zero with an ε₂ under 2, or under 5 if that zero is sharp. The strongest peak of energy loss can lie far higher."], "values": {"unscreened_plasma_energy_of_free_electrons_eV": 3.84, "polarisation_of_plasmon_and_onset": "none, as they are those of the mean ε", "lowest_plasmon_eV": 1.28, "interband_onset_eV": null, "width_of_clear_window_above_plasmon_eV": 0.44, "reflectance_percent": {"450 nm": 28, "550 nm": 29, "633 nm": 25, "650 nm": 24}, "permittivity_at_633_nm": {"ε1": 8.1, "ε2": 3.1}, "interband_ε2": {"0.5 eV": 1.4, "0.75 eV": 0.53, "1 eV": 0.29, "1.25 eV": 0.18, "1.5 eV": 0.18, "2 eV": 3.2, "3 eV": 6.0, "5 eV": 7.7}, "colour_CIELAB": {"L*": 60, "a*": -5, "b*": -1, "C*": 5}, "sunlight_absorbed_by_an_opaque_piece_percent": 63, "daylight_through_a_10_nm_film_percent": 56, "width_of_hyperbolic_range_eV": 0.0, "absorption_of_a_small_sphere_in_water_um2_per_um3": {"400 to 700 nm": 9.2, "700 to 1350 nm": 16}, "mean_interband_ε2_from_800_to_2500_nm": 0.4}, "structure": {"cell": {"a": 8.662, "c": 21.181}, "sites": [["La", "6c", 0, 0, 0.2529], ["La", "18h", 0.1635, 0.8365, 0.5843], ["As", "3a", 0, 0, 0], ["As", "9e", 0.5, 0, 0], ["P", "3b", 0, 0, 0.5], ["Se", "9d", 0.5, 0, 0.5]], "relaxed_in": "r²SCAN+rVV10", "starting_structure": "a calculated one from the Alexandria database"}, "ground_state": {"method": "r²SCAN+rVV10", "program": "dft", "energy_above_hull_meV_per_atom": 6, "magnetic_order": "none"}, "notes_on_the_results": {"notes": ["With the transitions between bands, the lowest plasmon lies at 1.28 eV, where the mean ε₁ rises through zero and ε₂, with the free electrons' part, is 0.87.", "Up to 8 eV, the mean ε₂ of the transitions between bands has local peaks of 9.4 at 4.1 eV and 8.7 at 6.2 eV. It is already over 1 at 0.3 eV, the lowest energy that is looked at, so no onset is given. But it falls under 1 higher up. Counting only energies below 5 eV, it stays there longest from 0.57 eV, and that stretch ends at 1.72 eV. It stays under 1 from the plasmon up to 1.72 eV, which is a clear window of 0.44 eV.", "Between 0.5 and 5 eV, a small sphere of it in water absorbs with its most prominent peak at 1.11 eV, where its cross-section for each volume is 91 μm² per μm³ and ε is −3.5 + 1.3i. The sphere's plasmon needs ε₁ near −3.5 and a small ε₂.", "From 6.61 eV to 6.78 eV, ε₁ is negative for one polarisation and positive for another. But to count as hyperbolic it has to be larger in size than ε₂ in both, and no such range is 0.05 eV wide. Within that stretch it comes nearest at 6.68 eV, where ε is −0.41 + 8.7i across c and 0.17 + 7.6i along c."]}, "run_times": {"this_property": ["r²SCAN+rVV10 single point with independent-particle optics (16 atoms, 5×5×5 k-mesh, 322 bands, k·p interpolation between the k-points): 1.9 min on 16 vCPUs (AMD EPYC)."]}}